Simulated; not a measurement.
{"formula": "AgBrF5", "space_group": "P-1", "property": "magnetic ground state among collinear orders", "method": {"name": "r²SCAN+rVV10", "program": "dft", "known_error": "On insulators without a U in our tests, it told rightly whether a magnet has a net moment or is an antiferromagnet in 124 of 135, missed measured ordered moments by 0.4 μB on average, and gave an order to 9 of 22 that really have none. Its competing phases and elements may have used any of our builds. Put on one zero, their energies agreed within 0.13 meV per atom in nine of ten, but about one magnetic run in fifty ended in another state."}, "notes": ["The moments are spins alone, and a site's is that within a sphere whose radius is about 0.4 of its atom's shortest bond.", "A label such as Ag1 counts that element's sites, in the structure's order.", "Without a U, the gap in r²SCAN+rVV10 of a compound with moments on an open d shell can be several times too narrow."], "caution": "Some of these results are doubtful; see the notes after them.", "values": {"magnetic_order": "antiferromagnetic", "kind_of_order_is_decided_in_this_method": true, "net_moment_μB_per_formula_unit": 0.0, "site_moments_μB": {"Ag1": [0.4, -0.4], "Ag2": [0.41, -0.41], "F2": [0.06, -0.06], "F4": [0.05, -0.05]}, "list_of_orders": [{"order": "the ground state's order (spins opposed in all of the Ag1–Ag2 pairs at 4.05 Å, all at 4.66 Å and all of the Ag1–Ag1 pairs at 6.01 Å)", "energy_meV_per_magnetic_atom": -39}, {"order": "spins opposed in all of the Ag1–Ag2 pairs at 4.05 Å, none at 4.66 Å and all of the Ag1–Ag1 pairs at 6.01 Å", "energy_meV_per_magnetic_atom": -27}, {"order": "spins opposed in all of the Ag1–Ag2 pairs at 4.05 Å, none at 4.66 Å and none of the Ag1–Ag1 pairs at 6.01 Å", "energy_meV_per_magnetic_atom": -27}, {"order": "no moments", "energy_meV_per_magnetic_atom": 0}]}, "structure": {"cell": {"a": 5.285, "b": 5.997, "c": 6.941, "alpha": 92.3, "beta": 98.66, "gamma": 98.71}, "sites": [["Ag", "1a", 0, 0, 0], ["Ag", "1f", 0.5, 0, 0.5], ["Br", "2i", 0.2485, 0.5328, 0.7551], ["F", "2i", 0.2191, 0.4096, 0.9918], ["F", "2i", 0.2847, 0.8424, 0.8831], ["F", "2i", 0.2392, 0.0484, 0.2628], ["F", "2i", 0.2878, 0.6632, 0.4985], ["F", "2i", 0.2204, 0.2437, 0.6461]], "relaxed_in": "r²SCAN+rVV10", "starting_structure": "a calculated one from the Alexandria database"}, "ground_state": {"method": "r²SCAN+rVV10", "program": "dft", "energy_above_hull_meV_per_atom": 26}, "notes_on_the_results": {"notes": ["By their coarse meshes of k-points, the list's energies can be several meV off.", "The crystal's relaxation moved far from the starting structure.", "Spins are opposed in all of the Ag1–Ag2 pairs at 4.03 Å and in all at 4.67 Å. The spins form alternating (0 1 −2) layers, 3.0 Å apart. The pairs that F bridges at over 140° are Ag–F–Ag at 4.03 Å (162°), all opposed.", "This is the lowest state found from 20 collinear starts. The list's distances and energies, per Ag, are from rougher runs with fewer k-points, on the structure relaxed from parallel spins. With the two compared states relaxed and with the full k-points, this state lies 47 meV per Ag below the state without moments. The list leaves out further states, from −26 up. In the list, the state at 0 is a metal."]}}